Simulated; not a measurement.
{"material": "amorphous Zn₀.₉Hf₀.₁O₁.₁ on GaN", "family": "amorphous insulators on GaN and silicon carbide", "design": {"channel": "GaN", "host": "Zn", "guest": "Hf", "share": 0.1, "nitrogen": 0}, "what": "one cell of amorphous Zn₀.₉Hf₀.₁O₁.₁", "formula": "Hf6Zn58O70", "method": "Quenched from the melt with the learned potential PET-MAD, which also gave the vibrations, and relaxed with its cell in r²SCAN (our DFT code). The gap with vibrations is from one snapshot, so its difference from the gap at rest is noisy. A gap is at Γ. It passes over one filled level for every 20 anions, and up to as many empty ones that are spread over fewer than ten atoms. The optical permittivity is from r²SCAN in VASP.", "check_against_measurements": {"summary": "Barriers for holes were compared with 18 photoemission values from three groups, mostly of simple oxides on GaN. A change of insulator within one group's values was 0.63 eV off, against 1.03 eV for predicting no change, but among the metal oxides alone it was hardly better than predicting no change. Barriers for electrons failed the same check (1.6 eV off, no better than no change), and oxynitrides, the interface's own dipole and the other properties are unchecked.", "properties": {"barrier for holes": {"bar": "missed, with an error in a change of 0.63 eV, where 0.5 was allowed and predicting no change gives 1.03", "least_change_taken_as_resolved": "0.65 eV"}}, "failed": {"barrier for electrons": "an error in a change of 1.63 eV, against a bar of 0.50 and 1.60 for predicting no change"}}, "known_limit": "Against 12 measured cases on GaN and SiC, ten of this method's conduction edges were within about 0.8 eV, as often high as low. MgO's was about 3 eV too low, and that of an oxide of Al and Ti 1.5 eV too high. So a change in the barrier for electrons between insulators was no better than predicting none.", "caveats": ["By our own rule, a cell is partly crystallised if its cations' strongest Bragg peak is over half a perfect crystal's. Glassy ones have 0.15 to 0.4 of it, and some lie between.", "The hybrid's gaps of these glasses can miss those of real films by about 2 eV either way. Silica's is 9.9 eV against a measured 8.9 (Afanas'ev and Stesmans, 2000), and MgO's barriers on GaN are 2.3 eV for holes and 0.1 for electrons, against a measured 1.2 and 2.8 (Supardan and colleagues, 2019)."], "quench_ps": 15.9, "partly_crystallised": false, "density_g_cm3": 6.023, "optical_permittivity_zz": 4.189, "gap_ev": {"r2scan": 1.714, "hse06": 2.912, "dielectric_dependent_pbe0": 3.526, "dielectric_dependent_pbe0_with_vibrations": 3.415}, "cations": {"Hf": {"anions_around": 5.833, "median_bond_angstrom": 2.071}, "Zn": {"anions_around": 4.017, "median_bond_angstrom": 1.982}}, "largest_force_left_ev_angstrom": 0.058, "structure_from_learned_potential": {"lattice_angstrom": [[11.817, 0.0, 0.0], [0.0, 11.817, 0.0], [0.0, 0.0, 11.817]], "sites_fractional": [["O", 0.4858, 0.4247, 0.1062], ["Zn", 0.817, 0.5877, 0.7613], ["O", 0.2507, 0.6837, 0.6907], ["O", 0.0963, 0.377, 0.5276], ["Zn", 0.4623, 0.8939, 0.4375], ["O", 0.6629, 0.08, 0.1443], ["Zn", 0.9918, 0.6868, 0.9725], ["Zn", 0.3, 0.6612, 0.3005], ["Zn", 0.1622, 0.3352, 0.2326], ["O", 0.2107, 0.8899, 0.1824], ["Zn", 0.095, 0.7656, 0.2065], ["O", 0.7897, 0.7199, 0.4071], ["O", 0.4055, 0.6913, 0.171], ["O", 0.0714, 0.8264, 0.3583], ["Zn", 0.003, 0.231, 0.0836], ["O", 0.458, 0.316, 0.3766], ["Zn", 0.7243, 0.6203, 0.0133], ["Zn", 0.1754, 0.3124, 0.6602], ["Zn", 0.0739, 0.2315, 0.4292], ["O", 0.882, 0.9066, 0.7758], ["Zn", 0.3001, 0.4406, 0.842], ["O", 0.7034, 0.3523, 0.2881], ["Hf", 0.5736, 0.8289, 0.6948], ["O", 0.6082, 0.271, 0.9321], ["Zn", 0.9292, 0.2259, 0.7414], ["O", 0.987, 0.0759, 0.1387], ["Zn", 0.5625, 0.5381, 0.8182], ["O", 0.6098, 0.5926, 0.2541], ["Zn", 0.6268, 0.0956, 0.8113], ["O", 0.3466, 0.5164, 0.3523], ["O", 0.9989, 0.8131, 0.083], ["O", 0.1518, 0.6156, 0.2157], ["Zn", 0.3399, 0.8323, 0.1025], ["Zn", 0.557, 0.1765, 0.0612], ["O", 0.9546, 0.599, 0.6601], ["Zn", 0.9549, 0.061, 0.3018], ["Zn", 0.0453, 0.414, 0.9006], ["Zn", 0.6278, 0.9583, 0.0178], ["Zn", 0.3748, 0.99, 0.905], ["O", 0.4231, 0.2046, 0.1445], ["Zn", 0.8505, 0.8602, 0.1346], ["Zn", 0.2596, 0.7133, 0.8635], ["O", 0.2719, 0.0435, 0.7868], ["Zn", 0.6836, 0.0276, 0.2948], ["Zn", 0.4358, 0.5689, 0.0552], ["Zn", 0.7831, 0.8198, 0.8717], ["O", 0.22, 0.2817, 0.3681], ["O", 0.6251, 0.8502, 0.8601], ["O", 0.0781, 0.0563, 0.4154], ["O", 0.8382, 0.9417, 0.2811], ["O", 0.5805, 0.8018, 0.5242], ["Zn", 0.6083, 0.2628, 0.3895], ["O", 0.0133, 0.3564, 0.1916], ["O", 0.4588, 0.053, 0.4919], ["O", 0.2478, 0.0541, 0.0191], ["Zn", 0.0968, 0.9667, 0.067], ["O", 0.8362, 0.2532, 0.0644], ["Zn", 0.3604, 0.3129, 0.0415], ["Zn", 0.8187, 0.0929, 0.0981], ["Zn", 0.3574, 0.1845, 0.4082], ["Zn", 0.8582, 0.3251, 0.2394], ["Zn", 0.6866, 0.6631, 0.5324], ["O", 0.565, 0.6213, 0.9635], ["Zn", 0.7732, 0.6364, 0.2674], ["O", 0.0948, 0.7327, 0.8518], ["O", 0.3302, 0.806, 0.383], ["O", 0.9086, 0.1279, 0.6082], ["O", 0.5959, 0.286, 0.5667], ["Zn", 0.2213, 0.8247, 0.6221], ["O", 0.8757, 0.5157, 0.2872], ["O", 0.9235, 0.217, 0.3546], ["O", 0.2635, 0.4054, 0.1352], ["Zn", 0.9033, 0.7802, 0.638], ["Zn", 0.2491, 0.4234, 0.4563], ["O", 0.5059, 0.671, 0.7292], ["O", 0.489, 0.1528, 0.7197], ["Zn", 0.4853, 0.4845, 0.4408], ["O", 0.9059, 0.363, 0.8298], ["Hf", 0.2098, 0.9328, 0.3705], ["O", 0.1527, 0.4511, 0.7711], ["Zn", 0.7122, 0.8688, 0.4463], ["O", 0.7964, 0.9494, 0.0015], ["O", 0.7066, 0.4637, 0.7804], ["O", 0.5192, 0.8561, 0.0846], ["O", 0.7318, 0.7405, 0.138], ["O", 0.6536, 0.9946, 0.6719], ["O", 0.0508, 0.0182, 0.9056], ["O", 0.8311, 0.376, 0.5377], ["Zn", 0.7673, 0.4576, 0.4041], ["O", 0.6945, 0.1244, 0.4274], ["Zn", 0.9666, 0.4587, 0.578], ["O", 0.7474, 0.7213, 0.6747], ["Zn", 0.198, 0.5424, 0.0711], ["Zn", 0.0035, 0.5223, 0.1863], ["Zn", 0.8871, 0.0374, 0.8878], ["O", 0.0926, 0.2013, 0.7438], ["O", 0.7433, 0.462, 0.0398], ["O", 0.839, 0.6713, 0.9067], ["Hf", 0.1751, 0.1508, 0.8832], ["O", 0.5215, 0.0568, 0.9365], ["O", 0.4285, 0.9059, 0.6914], ["O", 0.3064, 0.2241, 0.5917], ["O", 0.2485, 0.9593, 0.5408], ["O", 0.7891, 0.157, 0.8334], ["Zn", 0.052, 0.8856, 0.8043], ["Zn", 0.3994, 0.3944, 0.2437], ["Hf", 0.3589, 0.0587, 0.6412], ["O", 0.5924, 0.8826, 0.3192], ["Zn", 0.3176, 0.0856, 0.1582], ["O", 0.3041, 0.5731, 0.9476], ["Hf", 0.766, 0.3363, 0.9287], ["Zn", 0.1031, 0.6075, 0.731], ["Zn", 0.0149, 0.9994, 0.5553], ["O", 0.1016, 0.2755, 0.9713], ["O", 0.3495, 0.8264, 0.9356], ["O", 0.6366, 0.5142, 0.4985], ["Zn", 0.6889, 0.4032, 0.6281], ["Zn", 0.5945, 0.1154, 0.5695], ["Zn", 0.9175, 0.8234, 0.3884], ["O", 0.3682, 0.4651, 0.5665], ["Zn", 0.8117, 0.0047, 0.6577], ["O", 0.0386, 0.5355, 0.0187], ["Zn", 0.6355, 0.4456, 0.1674], ["Zn", 0.8289, 0.2098, 0.4877], ["Zn", 0.4424, 0.3234, 0.6228], ["O", 0.3153, 0.2714, 0.8911], ["Hf", 0.5689, 0.7537, 0.2101], ["Zn", 0.4742, 0.2667, 0.8393], ["O", 0.8568, 0.9053, 0.525], ["Zn", 0.3848, 0.5943, 0.6573], ["Zn", 0.5035, 0.7682, 0.9323], ["O", 0.0581, 0.8621, 0.6387], ["O", 0.3044, 0.0595, 0.3125], ["O", 0.4508, 0.4226, 0.7758]]}, "structure_after_r2scan": {"lattice_angstrom": [[11.802, -0.046, -0.137], [-0.046, 11.533, -0.284], [-0.137, -0.284, 12.127]], "sites_fractional": [["O", 0.4866, 0.4193, 0.1063], ["Zn", 0.8116, 0.5894, 0.7563], ["O", 0.2466, 0.686, 0.6989], ["O", 0.098, 0.3825, 0.5323], ["Zn", 0.4636, 0.8915, 0.4391], ["O", 0.6669, 0.0871, 0.1464], ["Zn", 0.9881, 0.6858, 0.97], ["Zn", 0.3046, 0.6596, 0.2978], ["Zn", 0.172, 0.3385, 0.2391], ["O", 0.2147, 0.891, 0.1763], ["Zn", 0.098, 0.7664, 0.1993], ["O", 0.7912, 0.7199, 0.4041], ["O", 0.4083, 0.6908, 0.1709], ["O", 0.069, 0.8305, 0.3477], ["Zn", 0.011, 0.2326, 0.0806], ["O", 0.4607, 0.3128, 0.3732], ["Zn", 0.7247, 0.6208, 0.0093], ["Zn", 0.1706, 0.3105, 0.6608], ["Zn", 0.0739, 0.237, 0.4294], ["O", 0.879, 0.9066, 0.7747], ["Zn", 0.2963, 0.437, 0.8461], ["O", 0.7034, 0.3439, 0.2837], ["Hf", 0.5716, 0.8253, 0.6885], ["O", 0.6089, 0.274, 0.9363], ["Zn", 0.9295, 0.2281, 0.7412], ["O", 0.9909, 0.079, 0.1418], ["Zn", 0.5623, 0.5352, 0.8157], ["O", 0.6129, 0.5921, 0.2505], ["Zn", 0.6233, 0.0884, 0.8138], ["O", 0.3472, 0.5144, 0.3524], ["O", 0.9996, 0.8153, 0.0815], ["O", 0.1539, 0.614, 0.2161], ["Zn", 0.3446, 0.8297, 0.1013], ["Zn", 0.5585, 0.1839, 0.064], ["O", 0.9501, 0.604, 0.66], ["Zn", 0.9612, 0.0624, 0.2999], ["Zn", 0.0449, 0.4175, 0.9003], ["Zn", 0.6281, 0.9619, 0.0198], ["Zn", 0.3715, 0.9938, 0.9131], ["O", 0.4237, 0.2007, 0.1472], ["Zn", 0.8519, 0.8619, 0.1311], ["Zn", 0.2547, 0.7111, 0.8704], ["O", 0.274, 0.0364, 0.7871], ["Zn", 0.6868, 0.0277, 0.2896], ["Zn", 0.4397, 0.5642, 0.0528], ["Zn", 0.7788, 0.8227, 0.8671], ["O", 0.2192, 0.284, 0.3731], ["O", 0.621, 0.8567, 0.8524], ["O", 0.0751, 0.0602, 0.4222], ["O", 0.8404, 0.9437, 0.2781], ["O", 0.5812, 0.799, 0.5201], ["Zn", 0.6104, 0.2588, 0.3889], ["O", 0.0206, 0.3541, 0.1965], ["O", 0.453, 0.0542, 0.497], ["O", 0.2459, 0.06, 0.0191], ["Zn", 0.0989, 0.9668, 0.066], ["O", 0.8431, 0.2531, 0.0579], ["Zn", 0.3559, 0.3017, 0.0433], ["Zn", 0.8226, 0.0959, 0.103], ["Zn", 0.358, 0.1859, 0.4147], ["Zn", 0.8637, 0.3264, 0.2413], ["Zn", 0.6908, 0.6636, 0.523], ["O", 0.5633, 0.6194, 0.9613], ["Zn", 0.7769, 0.635, 0.263], ["O", 0.0908, 0.7318, 0.856], ["O", 0.3281, 0.8084, 0.3828], ["O", 0.9058, 0.131, 0.6084], ["O", 0.5897, 0.284, 0.566], ["Zn", 0.2278, 0.8317, 0.6331], ["O", 0.8773, 0.5112, 0.2858], ["O", 0.9224, 0.2209, 0.356], ["O", 0.2646, 0.4011, 0.1358], ["Zn", 0.9026, 0.7796, 0.6349], ["Zn", 0.2499, 0.4291, 0.4599], ["O", 0.5068, 0.6696, 0.7327], ["O", 0.49, 0.1504, 0.7239], ["Zn", 0.4839, 0.4818, 0.4417], ["O", 0.9036, 0.3661, 0.8302], ["Hf", 0.2082, 0.9354, 0.3746], ["O", 0.1489, 0.4513, 0.7738], ["Zn", 0.7112, 0.8725, 0.4479], ["O", 0.7963, 0.9505, 0.0011], ["O", 0.7043, 0.4614, 0.7757], ["O", 0.527, 0.8529, 0.0831], ["O", 0.736, 0.7379, 0.1388], ["O", 0.6526, 0.9932, 0.6694], ["O", 0.048, 0.0188, 0.909], ["O", 0.8279, 0.378, 0.5325], ["Zn", 0.7658, 0.4562, 0.3997], ["O", 0.6929, 0.1186, 0.4294], ["Zn", 0.9641, 0.4603, 0.5749], ["O", 0.7431, 0.7216, 0.67], ["Zn", 0.1984, 0.5381, 0.0734], ["Zn", 0.005, 0.5216, 0.1863], ["Zn", 0.8848, 0.0402, 0.8914], ["O", 0.0933, 0.1941, 0.7411], ["O", 0.7459, 0.4628, 0.0423], ["O", 0.8339, 0.6725, 0.9031], ["Hf", 0.173, 0.1478, 0.8808], ["O", 0.5213, 0.0589, 0.9395], ["O", 0.4209, 0.8952, 0.6738], ["O", 0.3038, 0.2253, 0.5971], ["O", 0.2391, 0.9628, 0.5419], ["O", 0.786, 0.1555, 0.8331], ["Zn", 0.0481, 0.8837, 0.8038], ["Zn", 0.406, 0.3885, 0.2416], ["Hf", 0.3572, 0.0599, 0.6444], ["O", 0.5942, 0.8845, 0.3217], ["Zn", 0.3131, 0.0822, 0.1635], ["O", 0.3008, 0.5717, 0.9541], ["Hf", 0.7686, 0.3332, 0.9288], ["Zn", 0.0995, 0.6078, 0.7315], ["Zn", 0.022, 0.0045, 0.5622], ["O", 0.0999, 0.2777, 0.9664], ["O", 0.3514, 0.8271, 0.9387], ["O", 0.6373, 0.5105, 0.4932], ["Zn", 0.6892, 0.4047, 0.6228], ["Zn", 0.5948, 0.1138, 0.5706], ["Zn", 0.9172, 0.8291, 0.3862], ["O", 0.3727, 0.4686, 0.5646], ["Zn", 0.8122, 0.0058, 0.6597], ["O", 0.0363, 0.5369, 0.0231], ["Zn", 0.6399, 0.4401, 0.1647], ["Zn", 0.8312, 0.2053, 0.4849], ["Zn", 0.4416, 0.3269, 0.6268], ["O", 0.3152, 0.2693, 0.8924], ["Hf", 0.5729, 0.7538, 0.2074], ["Zn", 0.4748, 0.2679, 0.8433], ["O", 0.8587, 0.9047, 0.5262], ["Zn", 0.3786, 0.5972, 0.6631], ["Zn", 0.5058, 0.7689, 0.9259], ["O", 0.0603, 0.8651, 0.6434], ["O", 0.2982, 0.0625, 0.3141], ["O", 0.4435, 0.4201, 0.7758]]}, "run_times": ["r²SCAN and HSE06 on the channel's crystal in our DFT code (4 atoms): 11 s on 16 vCPUs (Intel Xeon).", "melt, quench and vibrations of the glass with PET-MAD, 6 runs (134 atoms): 1,139 to 3,505 s each on 4 vCPUs (AMD EPYC, Intel Xeon).", "r²SCAN relaxation of the glass in our DFT code, 6 runs (134 atoms): 157 to 312 s each on 16 vCPUs (AMD EPYC, Intel Xeon).", "levels of the glass in our DFT code, once with HSE06 and twice with dielectric-dependent PBE0, 6 runs (134 atoms): 590 to 1,061 s each on 16 vCPUs (AMD EPYC, Intel Xeon).", "melt and quench of the insulator on the channel with PET-MAD, 10 runs (318 atoms): 1,080 to 5,037 s each on 16 vCPUs (AMD EPYC, Intel Xeon).", "r²SCAN relaxation of the stack in our DFT code, 10 runs (408 atoms): 407 to 1,133 s each on 16 vCPUs (AMD EPYC, Intel Xeon)."]}